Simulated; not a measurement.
{"property": "capture of carriers at a defect's level", "host": "α-Al₂O₃", "formula": "Al2O3", "space_group": "R-3c", "defect": "La on a site of Al next to Zr on a site of Al", "symbol": "La_Al–Zr_Al", "level": "(+2/+1)", "series": ["Capture at the levels of La_Al–Zr_Al in α-Al₂O₃", "Capture at the (+2/+1) level of La_Al in α-Al₂O₃, alone and with a neighbouring defect", "Capture at the (+2/+1) level of Zr_Al in α-Al₂O₃, alone and with a neighbouring defect"], "method": "Every value is calculated by DFT, and not measured, in our plane-wave PAW DFT code. Each is under its method's name: the screened hybrid HSE06; DD-r²SCAN, which is r²SCAN with a share of 1/ε∞ = 0.322 of unscreened exact exchange; the middle-range hybrid HISS; or plain r²SCAN, whose gap is too narrow. The cell has 190 sites, on r²SCAN's lattice, with one mean-value k-point and smooth cutoffs centred on 510 eV (HSE06 and HISS) and 540 eV (DD-r²SCAN and r²SCAN). Each charge's start came from a search of many sites, shapes and spins in r²SCAN and HSE06, on an earlier build. HSE06 relaxed those starts. To find two states that a downhill path joins, one charge's structure is then given the other charge and relaxed. Each method relaxed both states at those spins, and followed each along the line through the minima, with closed shells kept unpolarised. Lower electronic states were searched for at both minima's structures, and not at the other points. The points take a looser SCF tolerance than the default, which moved a test's energy by under 0.2 meV. Where the carrier leaves its orbital on the defect, the difference of the two curves is extended as a straight line. Levels have Kumagai and Oba's correction (Phys. Rev. B 89, 195205), and count from that method's own band edges. The ions beyond the cell are added, as a second vibration that a point charge displaces, to the relaxation energies, Huang–Rhys factors, light, barriers and cross-sections. Cross-sections follow Alkauskas, Yan and Van de Walle (Phys. Rev. B 90, 075202), on each method's anharmonic curves. All take HSE06's electron–phonon coupling with the bands within 26 meV of the edge, uncorrected for the cell's charge, and a point charge's Sommerfeld factor at HSE06's harmonic mean mass. That analysis is by our own code. There is no spin–orbit coupling, dispersion term, vibrational entropy or narrowing of the gap by vibrations.", "lab_check": {"result": "This kind missed most of the marks that were set before it was compared with measurements. Only its levels passed. The figures are HSE06's, mostly for Si, Ge and GaN, and no gate oxide or silicon nitride was checked.", "levels": "Passed in HSE06 and DD-r²SCAN, and missed in the other two. 55 of 57 were found, and missed by 0.13 eV on average (10% of the gap), and by up to 0.67. DD-r²SCAN's missed by 0.13, HISS's by 0.18 and r²SCAN's by 0.28. Differences within a host missed by 0.14 eV, which is 90% of their mean size, though those over 0.2 eV had the right sign in 93% of pairs. The only three in oxides (Ga₂O₃ and ZnO) were all about 0.4 eV too shallow (34 to 71% of their depth). HSE06's gaps of GaN and AlN are 8% too narrow, and the other hybrids' 5 to 16% too wide. Oxides' gaps may be further off.", "relaxation_energies": "Missed. 20 were too large by 0.17 eV on average (53% of the measured mean), as an offset and not a factor, and the other hybrids' were larger still. In GaN about 0.07 eV of that comes from how the measured ones are defined. Changes within a host were good to 28%, and those over 0.1 eV had the right sign in 96% of pairs. Ten phonon energies were 37% too low, largely as they leave out the ions beyond the cell.", "light": "Missed. All 16 energies were too low, by 0.45 eV on average (17%; DD-r²SCAN's missed by 12% and HISS's by 11%) and by up to 1.3 in ZnO, though changes over 0.2 eV within a host all had the right sign. Ten widths in GaN were within 11% on average, but their order was unreliable.", "cross_sections": "Missed badly. 30 of 44 got a value. The 16 that release under three times their relaxation energy were off by a median factor of 10, and by up to 10⁵. The other 14 were off by a median factor of about 6,000, and by up to 10¹⁰ or more, nearly all too low, as were all 7 at attractive centres.", "barriers": "Missed. The cross-sections' own had a value for only 11, which missed by 0.02 eV on average, or as much as their size. Of the 16 classical barriers on the curves, 8 were under 0.1 eV, and the rest were 0.12 to 2.3 eV. So a high barrier or a small cross-section here doesn't show that the real capture is slow."}, "known_error": "A random sample, of 69 levels of 25 defects, was repeated in HSE06 in a cell about twice as large, at one k-point. In gaps over 2 eV the levels moved by 0.3% of the gap on average, the relaxation energies by 1.5% of their mean and the barriers by 5% of theirs. In narrower gaps those were 1.3%, 7% and 27%, the last mostly in a few cases. Cross-sections typically moved under twofold, but at worst by over 10⁵ (in Ge). By the later, fuller set of those repeats, about one in nine distances between the minima, and one in seven Huang–Rhys factors, moved by 10% or more. Searching 26 crossings in all coordinates changed their barriers by about 20% of their mean, and lowered 5 by over 0.1 eV. In a small cell, VASP's HSE06 repeated 172 sums of the two relaxation energies to 0.3% of their mean in the wider gaps, and to 0.5% in the narrower. In one more it ended in another electronic state, and was 55% higher. A barrier that rests on an extended curve is rough. Searching 61 defects again, with three times the random moves, found a lower state at 7 of their 183 stable charges (4%).", "definitions": "Q is the mass-weighted distance along the straight line from the higher charge's minimum (x = 0) to the lower's (x = 1). A charge's relaxation energy is its energy at the other's structure above its own minimum. Its phonon energy is from the cell's curvature along Q about that minimum, and its Huang–Rhys factor counts the phonons in its relaxation. A barrier on the curves is the least classical energy at which the two states meet, with the carrier at its band's edge. Tunnelling or a crossing off the line can make a real activation energy far lower, and a repulsive centre's field adds to it. Marcus's is (released − λ)²/4λ, for the mean relaxation energy λ, where the two are within twofold. A capture is inverted if it releases more than the final charge's relaxation energy. Light's energies are vertical ones, between the level and that band's edge. They're given where they lie in the gap and both charges keep the carrier on the defect, and don't show that it glows. A width is at half height, for a Gaussian. It takes one vibration along the line for all those in the cell, and so is narrower than they would give wherever soft and stiff ones both take part. A cross-section is for direct capture by many phonons alone, into one final structure, and is the coefficient over √(3kT/m), with the density-of-states mass. It leaves out capture through excited or hydrogen-like states, other vibrations, Auger capture and light, so a real one can be far larger. The carrier is taken to be in its band, though many oxides trap holes by themselves. A host's atom between the sites, with an empty site beside it, has sometimes just swung aside by about 1 Å, with its bonds whole. A small v is a vacancy.", "notes_with_values_in_HSE06_unless_they_name_another_method": ["Some of these results are doubtful; see the notes after them."], "band_gap_eV": {"HSE06": 8.11, "DD-r²SCAN": 10.15, "HISS": 9.45, "r²SCAN": 7.15}, "level_above_valence_band_eV": {"HSE06": 0.48, "DD-r²SCAN": 1.45, "HISS": 0.91, "r²SCAN": -0.05}, "distance_between_the_minima_u½Å": {"HSE06": 1.96, "DD-r²SCAN": 2.25, "HISS": 2.2, "r²SCAN": 1.29}, "longest_move_of_an_atom_Å": {"HSE06": 0.18, "DD-r²SCAN": 0.21, "HISS": 0.21, "r²SCAN": 0.08}, "part_of_each_relaxation_energy_from_ions_beyond_the_cell_eV": 0.39, "states": [{"charge": 2, "net_spin_μB": 1, "structure_in_HSE06": "One La lies 0.62 Å from a 6-fold site of Al, with 11 O at 2.13 to 3.07 Å. One Zr lies on a 6-fold site of Al, with 6 O at 2.00 to 2.10 Å. Those two atoms are 3.29 Å apart.", "relaxation_is_a_rough_one_from_an_extended_curve_in": "r²SCAN", "relaxation_energy_eV": {"HSE06": 0.97, "DD-r²SCAN": 1.37, "HISS": 1.33, "r²SCAN": 0.61}, "phonon_energy_meV": {"HSE06": 44, "DD-r²SCAN": 46, "HISS": 46, "r²SCAN": 35}, "Huang_Rhys_factor": {"HSE06": 17.0, "DD-r²SCAN": 25.0, "HISS": 24.0, "r²SCAN": 9.9}}, {"charge": 1, "net_spin_μB": 0, "structure_in_HSE06": "One La lies 0.63 Å from a 6-fold site of Al, with 9 O at 2.13 to 2.78 Å. One Zr lies on a 6-fold site of Al, with 6 O at 2.01 to 2.08 Å. Those two atoms are 3.28 Å apart.", "relaxation_energy_eV": {"HSE06": 1.67, "DD-r²SCAN": 1.93, "HISS": 1.93, "r²SCAN": 0.81}, "phonon_energy_meV": {"HSE06": 54, "DD-r²SCAN": 54, "HISS": 54, "r²SCAN": 46}, "Huang_Rhys_factor": {"HSE06": 27.0, "DD-r²SCAN": 32.0, "HISS": 32.0, "r²SCAN": 13.0}}], "electron_capture": {"reaction": "La_Al–Zr_Al(+2) + e⁻ → La_Al–Zr_Al(+1)", "centre": "attractive", "energy_released_eV": {"HSE06": 7.63, "DD-r²SCAN": 8.7, "HISS": 8.54, "r²SCAN": 7.2}, "barrier_rests_on_an_extended_curve_in": "r²SCAN", "barrier_on_the_curves_eV": {"HSE06": "over 2.5", "DD-r²SCAN": "over 2.5", "HISS": "over 2.5", "r²SCAN": "over 2.5"}, "Marcus's_barrier_eV": {"HSE06": "over 2.5", "DD-r²SCAN": "over 2.5", "HISS": "over 2.5", "r²SCAN": "over 2.5"}, "emitted_light_eV": {"HSE06": 5.96, "DD-r²SCAN": 6.77, "HISS": 6.61, "r²SCAN": 6.39}, "its_width_at_0_K_eV": {"HSE06": 0.81, "DD-r²SCAN": 0.81, "HISS": 0.83, "r²SCAN": 0.61}, "absorbed_light_that_frees_the_carrier_eV": {"DD-r²SCAN": 10.07}, "doubts_on_the_cross_section": "In HSE06 the capture releases over three times its relaxation energy, where one vibration gives far too little, and other routes usually take over. An attractive centre often captures much faster through its hydrogen-like states.", "direct_multiphonon_cross_section_at_300_K_cm²": {"HSE06": "under 1e-24", "DD-r²SCAN": "under 1e-24", "HISS": "under 1e-24", "r²SCAN": "under 1e-24"}, "in_HSE06": {"coupling_eV_per_u½Å": 0.022, "coupling_taken_at": "La_Al–Zr_Al(+2)", "Sommerfeld_factor_at_300_K": 20.0}}, "hole_capture": {"reaction": "La_Al–Zr_Al(+1) + h⁺ → La_Al–Zr_Al(+2)", "centre": "repulsive", "energy_released_eV": {"HSE06": 0.48, "DD-r²SCAN": 1.45, "HISS": 0.91, "r²SCAN": -0.05}, "barrier_rests_on_an_extended_curve_in": "HSE06, DD-r²SCAN and HISS", "barrier_on_the_curves_eV": {"DD-r²SCAN": 0.0, "HISS": 0.06}, "Marcus's_barrier_eV": {"HSE06": 0.13, "DD-r²SCAN": 0.01, "HISS": 0.08, "r²SCAN": 0.2}, "emitted_light_eV": {"DD-r²SCAN": 0.08}, "absorbed_light_that_frees_the_carrier_eV": {"HSE06": 2.15, "DD-r²SCAN": 3.38, "HISS": 2.84, "r²SCAN": 0.76}, "doubts_on_the_cross_section": "With the coupling at La_Al–Zr_Al(+1) instead, HSE06 gives 7.3e-20 cm², though that coupling may be another orbital's.", "direct_multiphonon_cross_section_at_300_K_cm²": {"HSE06": 3.2e-18, "DD-r²SCAN": 8.3e-17, "HISS": 1.3e-17, "r²SCAN": 2.6e-20}, "its_range_among_the_hybrids_in_decades": 1.4, "in_HSE06": {"coupling_eV_per_u½Å": 0.07, "coupling_taken_at": "La_Al–Zr_Al(+2)", "Sommerfeld_factor_at_300_K": 0.0013, "coefficient_at_300_K_cm³_per_s": 2.6e-11, "cross_section_cm²": {"150 K": 2.9e-19, "450 K": 1.2e-17}, "its_activation_energy_near_300_K_eV": 0.09}}, "agreement_between_methods": {"the_level_lies": {"in the gap's lower half": "HSE06, DD-r²SCAN and HISS", "outside the gap": "r²SCAN"}, "the_lower_barrier_on_the_curves_is": {"the hole's": "HSE06, DD-r²SCAN, HISS and r²SCAN"}, "the_electron's_capture_is": {"inverted": "HSE06, DD-r²SCAN, HISS and r²SCAN"}, "the_hole's_capture_is": {"not inverted": "HSE06, HISS and r²SCAN", "inverted": "DD-r²SCAN"}, "range_of_λ_among_the_hybrids_as_percent_of_its_mean": 22}, "atoms_in_HSE06": {"orbital_that_takes_the_carrier": "By Löwdin's projections at x = 0.5 and one k-point, which can make like atoms differ, it has 35% on O12 (mostly p), 33% on O9 (mostly p) and 7% on La1 (mostly p), and 10% on the half of the atoms that is furthest from the defect.", "bonds_and_near_distances_that_change_most_Å_from_+2_to_+1": ["O12–Al2 2.238 → 2.006", "O9–O12 2.08 → 2.29", "O12–Al4 1.930 → 1.799", "Al2–O10 1.810 → 1.913", "Al1–O9 1.899 → 1.809", "O11–La1 3.199 → 3.112", "Al3–O14 1.885 → 1.972"], "columns": "atom | place at x = 0, in Å from the defect's middle | move to x = 1, in Å | moments at x = 0 and 1, in μB | Bader charges likewise", "nearest_atoms": ["La1 | 0.04 -0.01 1.65 | -0.08 0.01 0.01 | 0.04 0.00 | 2.12 2.10", "Zr1 | -0.04 0.01 -1.65 | 0.01 0.00 0.02 | 0.00 0.00 | 2.73 2.72", "O1 | -1.03 1.51 -2.51 | 0.00 -0.01 0.00 | 0.00 0.00 | -1.60 -1.61", "O2 | -0.84 -1.62 -2.50 | 0.01 0.01 -0.01 | 0.00 0.00 | -1.60 -1.61", "O3 | 1.76 0.11 -2.51 | 0.00 0.00 0.00 | 0.00 0.00 | -1.60 -1.61", "O4 | -1.62 0.01 -0.28 | -0.02 -0.01 -0.02 | 0.01 0.00 | -1.57 -1.57", "O5 | 0.78 1.38 -0.29 | -0.01 0.02 -0.01 | 0.00 0.00 | -1.57 -1.57", "O6 | 0.77 -1.39 -0.31 | 0.00 0.00 0.00 | 0.00 0.00 | -1.58 -1.57", "O7 | -1.17 -1.74 1.89 | -0.02 -0.04 0.00 | 0.01 0.00 | -1.61 -1.63", "O8 | -0.98 1.84 1.88 | -0.02 0.04 0.01 | 0.01 0.00 | -1.61 -1.63", "O9 | 2.23 -0.21 1.93 | -0.14 0.11 -0.04 | 0.34 0.00 | -1.36 -1.63", "O10 | 0.65 -1.43 3.95 | 0.04 -0.01 -0.02 | 0.00 0.00 | -1.71 -1.71", "Al1 | 2.50 1.46 2.78 | -0.03 -0.02 -0.04 | 0.01 0.00 | 2.58 2.59", "O11 | -3.14 -0.12 1.88 | 0.01 0.00 0.00 | 0.00 0.00 | -1.72 -1.72", "Al2 | 2.36 -1.42 3.34 | 0.10 0.04 -0.14 | 0.01 0.00 | 2.58 2.59", "O12 | 3.93 -1.40 1.74 | 0.00 -0.06 0.09 | 0.48 0.00 | -1.28 -1.72", "O13 | -0.74 4.14 1.84 | 0.00 0.03 0.00 | 0.00 0.00 | -1.72 -1.72", "Al3 | 4.79 0.07 0.96 | -0.04 -0.08 0.06 | 0.01 0.00 | 2.59 2.59", "Al4 | 4.77 -2.81 2.76 | 0.00 0.02 -0.06 | 0.01 0.00 | 2.59 2.59", "O14 | 5.47 1.29 -0.31 | 0.01 -0.02 0.01 | 0.00 0.00 | -1.72 -1.72"]}, "curves_in_HSE06": {"columns": "x | Q in u½Å | the cell's energy in eV above its own minimum, of La_Al–Zr_Al(+2) | of La_Al–Zr_Al(+1). Brackets mark a point that the curve leaves out, as one charge's electrons are changing their state there or before it, and a dash one that wasn't obtained.", "points": ["-1.61 | -3.16 | 2.604 | 8.034", "-1.19 | -2.34 | 1.405 | 5.776", "-0.79 | -1.56 | 0.609 | 3.934", "-0.41 | -0.81 | 0.159 | 2.480", "0.00 | 0.00 | 0.000 | 1.272", "0.25 | 0.49 | 0.053 | 0.726", "0.50 | 0.98 | 0.197 | 0.327", "0.75 | 1.47 | 0.391 | 0.083", "1.00 | 1.96 | (0.579) | 0.000", "1.33 | 2.60 | (0.743) | 0.147", "1.65 | 3.25 | – | 0.611", "1.98 | 3.89 | – | 1.413", "2.31 | 4.54 | – | 2.615"]}, "host_crystal": {"primitive_cell_Å": ["-4.7596 0.0000 0.0000", "2.3798 -4.1219 0.0000", "-2.3798 1.3740 4.3321"], "supercell_matrix": [[-2, -3, -1], [0, 2, -1], [3, 0, -1]], "nearest_image_Å": 12.7, "means_over_directions_in_r²SCAN": {"optical_permittivity": 3.1, "static_permittivity": 10.1, "mean_longitudinal_optical_phonon_meV": 108}, "masses_of_one_band_and_valley_in_HSE06": {"electron": {"density_of_states": 0.38, "harmonic_mean": 0.38}, "hole": {"density_of_states": 2.1, "harmonic_mean": 0.9}}}, "notes_on_the_results": {"notes_with_values_in_HSE06_unless_they_name_another_method": ["In HSE06, DD-r²SCAN and HISS the carrier changes its orbital on the defect between the minima. The curves keep to one orbital, so barriers beyond that change are less sure.", "In r²SCAN the level lies outside the gap, so one of the two charges would give up its carrier to a band."]}, "run_times": ["HSE06 relaxation and search for lower electronic states in our DFT code, 3 runs (190 atoms): 19 to 27 s each on one H100.", "HSE06 in our DFT code: both charges' relaxations, the points of both curves, and the searches for lower electronic states (190 atoms): 158 s on one H100.", "HSE06 relaxation of the perfect supercell, and band edges in the primitive cell, in our DFT code (190 atoms): 22 s on one H200.", "HSE06 electron–phonon couplings with the band edges in our DFT code (190 atoms): 138 s on one H100.", "DD-r²SCAN in our DFT code: both charges' relaxations, the points of both curves, and the searches for lower electronic states (190 atoms): 227 s on one H100.", "DD-r²SCAN relaxation of the perfect supercell, and band edges in the primitive cell, in our DFT code (190 atoms): 14 s on one H200.", "HISS in our DFT code: both charges' relaxations, the points of both curves, and the searches for lower electronic states (190 atoms): 244 s on one H100.", "HISS relaxation of the perfect supercell, and band edges in the primitive cell, in our DFT code (190 atoms): 28 s on one H200.", "r²SCAN in our DFT code: both charges' relaxations, the points of both curves, and the searches for lower electronic states (190 atoms): 571 s on 32 vCPUs (Intel Xeon 6975P-C).", "r²SCAN relaxation of the perfect supercell, and band edges in the primitive cell, in our DFT code (190 atoms): 12 s on 32 vCPUs (AMD EPYC)."]}